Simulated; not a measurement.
{"formula": "LuZnSn2", "space_group": "P4/nmm", "property": "orbital make-up of the electronic states", "method": {"name": "r²SCAN, with Löwdin's projections of the states", "program": "our DFT code", "known_error": "In our tests on 61 crystals, our DFT code and VASP agreed within 0.05 eV on a centre and 1 point on a share nine times in ten, but another choice of orbitals often changes a share by 10 to 60% of itself, and typically moves a centre by 0.1 eV, or by 0.3 for an early metal's d and 0.7 for a metal's p."}, "notes": ["Our DFT code projects the states on free atoms' orbitals, made orthogonal by Löwdin's method, and our own script averages over energy, so counts and shares are approximate.", "A shell's centre is the mean energy of the middle 80% of its filled states, over all its element's atoms, and its marks are the means around their 10% and 90% points. Its count includes its share of the bonds, so a formally empty shell has one too.", "In our tests against measurement (in arXiv:1505.05245 and arXiv:2007.11150), r²SCAN put the d states of Zn and Cd 1.6 to 3.2 eV too high.", "Energies are from the Fermi level, and states are counted down to −12 eV, or −17 for Lu 5d, Zn 3d, Sn 5s and Sn 5p. A shell may have gaps between its marks, so its centre is a mean and needn't be a level. Weight in a distant band can pull a mark far out, and the centre too.", "Densities of states are of both spins, and are converged to about 5%, except beside narrow peaks and in dips. Those at the Fermi level are averaged over about 0.1 eV, so beside a steep edge they take in its tail.", "The rest of the states lies in shells that aren't named, such as most elements' outer s, or in no orbital, as between the atoms. Most metals' empty p shells aren't projected on, so their neighbours' counts and shares take in part of that weight.", "The d shell of Lu is wide enough to take in part of the neighbours' states, so its weight in the filled states and at the Fermi level can be too high.", "r²SCAN puts Lu's filled 4f levels too high, so their centre is too shallow.", "These states are calculated without spin–orbit coupling, which would split Lu 4f and Sn 5p.", "The remaining notes are on the crystal's structure and ground state.", "r²SCAN puts grey tin, the reference for Sn, about 0.1 eV per atom too far below white tin, the metal (against the real difference in Mehl et al., arXiv:2010.07168). So a metal's formation energy can be about 0.1 eV too high for each Sn atom, as our fit to measured intermetallics also finds, with a wide scatter. That changes its energy above the hull only where elemental Sn is a competing phase."], "structure": {"origin_choice": 2, "cell": {"a": 4.287, "c": 9.691}, "sites": [["Lu", "2c", 0.25, 0.25, 0.25], ["Zn", "2a", 0.75, 0.25, 0], ["Sn", "2b", 0.75, 0.25, 0.5], ["Sn", "2c", 0.25, 0.25, 0.8156]], "relaxed_in": "r²SCAN", "starting_structure": "a calculated one from the Materials Project"}, "values": {"filled_shells": {"Lu 5d": {"electrons_per_atom": 2.5, "centre_eV": -2.66, "lower_mark_eV": -7.8, "upper_mark_eV": -0.4}, "Lu 4f": {"electrons_per_atom": 14.0, "centre_eV": -5.34, "lower_mark_eV": -5.4, "upper_mark_eV": -5.3}, "Zn 3d": {"electrons_per_atom": 10.0, "centre_eV": -7.82, "lower_mark_eV": -8.2, "upper_mark_eV": -7.5}, "Sn 5s": {"electrons_per_atom": 1.4, "centre_eV": -7.49, "lower_mark_eV": -9.9, "upper_mark_eV": -3.1}, "Sn 5p": {"electrons_per_atom": 2.9, "centre_eV": -3.01, "lower_mark_eV": -7.1, "upper_mark_eV": -0.7}}, "states_at_the_fermi_level_per_eV_per_atom": 0.39, "mean_states_per_eV_per_atom_in_ranges_from_the_fermi_level": {"−1.5 to 0 eV": 0.44, "−0.3 to 0 eV": 0.4, "0 to 0.3 eV": 0.34, "0 to 1.5 eV": 0.29}, "shares_at_the_fermi_level_percent": {"Sn 5p": 43, "Lu 5d": 39, "Sn 5s": 6, "Zn 3d": 1, "the rest": 11}, "states_at_the_fermi_level_per_eV_per_atom_of_its_element": {"Lu 5d": 0.61, "Lu 4f": 0.002, "Zn 3d": 0.011, "Sn 5s": 0.043, "Sn 5p": 0.33}}, "ground_state": {"method": "r²SCAN", "program": "our DFT code", "energy_above_hull_meV_per_atom": 33, "magnetic_order": "none"}, "notes_on_the_results": {"notes": ["Within 1.5 eV of the Fermi level the density of states, per eV and atom and averaged over about 0.1 eV, is highest (0.51) at the lower end of that range. Within 1.5 eV of the Fermi level it is lowest (0.20) at +0.70 eV."]}, "run_times": {"this_property": ["Our DFT code, r²SCAN single point with density of states (8 atoms, 256 k-points, 1,575-point k-mesh for the density of states): 15 s on 16 vCPUs (AMD EPYC)."]}}